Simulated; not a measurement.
{"formula": "Ba4TiNb3O12", "space_group": "Im-3m", "property": "electric field gradients and quadrupole couplings", "method": {"name": "r²SCAN+U (U = 1.4 eV on Ti)", "program": "dft", "known_error": "In our tests on 74 crystals, none a known magnet or with a U, 83 quadrupole couplings lay typically 10% from the measured ones, but small ones can be far off, and in four salts with nearly degenerate d orbitals Fe's Mössbauer splittings were mostly 1.6 to 3 times too large."}, "notes": ["The gradients are for atoms at rest. Vzz is the tensor's principal value of largest size. A coupling is the size of eQVzz/h, for the isotope's tabulated quadrupole moment Q (Stone, IAEA, INDC(NDS)-0833, 2021). A site's number counts its element's sites in the structure's order."], "caution": "Some of these results are doubtful; see the notes after them.", "values": {"sites": {"Ba": {"Vzz_1e21_V_per_m2": -2.21, "asymmetry": 0.0, "isotope": "137Ba", "quadrupole_coupling_size_MHz": 12.6, "highest_NQR_line_MHz": 6.3}, "Ti": {"Vzz_1e21_V_per_m2": 0.0}, "Nb": {"Vzz_1e21_V_per_m2": -0.31, "asymmetry": 0.0, "Vzz_axis": "along ⟨100⟩ (towards a neighbouring O)", "isotope": "93Nb", "quadrupole_coupling_size_MHz": 2.36, "highest_NQR_line_MHz": 0.394}, "O1": {"Vzz_1e21_V_per_m2": 0.94, "asymmetry": 0.0, "isotope": "17O", "quadrupole_coupling_size_MHz": 0.584, "highest_NQR_line_MHz": 0.175}, "O2": {"Vzz_1e21_V_per_m2": 1.29, "asymmetry": 0.0, "isotope": "17O", "quadrupole_coupling_size_MHz": 0.796, "highest_NQR_line_MHz": 0.239}}}, "structure": {"cell": {"a": 8.153}, "sites": [["Ba", "8c", 0.25, 0.25, 0.25], ["Ti", "2a", 0, 0, 0], ["Nb", "6b", 0, 0.5, 0.5], ["O", "12d", 0.25, 0, 0.5], ["O", "12e", 0.2494, 0, 0]], "relaxed_in": "r²SCAN+U (U = 1.4 eV on Ti)", "starting_structure": "a calculated one from the Alexandria database"}, "ground_state": {"method": "r²SCAN+U", "program": "dft", "energy_above_hull_meV_per_atom": 2, "magnetic_order": "none"}, "notes_on_the_results": {"notes": ["Among the atoms of Nb, Vzz lies along 3 different directions.", "By Löwdin's projections, Nb's d orbitals hold 3.32 electrons, and dxy + dx²−y² − (dxz + dyz)/2 − dz² is +0.02, with z along the axis of Vzz. These counts move charge from anions to cations, so they compare only between sites with like neighbours, and to about 0.03 electron. A positive imbalance makes Vzz more positive, but uneven p orbitals, which aren't counted, often outweigh it.", "At Ba, O1 and O2, a coarser mesh of k-points may change the gradient by up to a quarter, or by 0.04 × 10²¹ V/m² where it is small.", "The remaining notes are on the crystal's structure and ground state.", "The ground state's Fermi level lies about 0.9 eV above a gap of about 2.7 eV, with 3 electrons between them for every 20 atoms.", "The crystal comes out as a metal with its U, which suits insulators: a U favours moments, and an order of charges or orbitals that would open a gap can be missed."]}, "run_times": {"this_property": ["r²SCAN+U single point with electric field gradients (20 atoms, 9×9×9 k-mesh): 11 s on 16 vCPUs (AMD EPYC).", "r²SCAN+U single point with electric field gradients (20 atoms, 7×7×7 k-mesh): 16 s on 4 vCPUs (AMD EPYC).", "r²SCAN+U single point (20 atoms, 7×7×7 k-mesh): 27 s on 4 vCPUs (AMD EPYC).", "Together these used 5.8 vCPU-minutes."]}}